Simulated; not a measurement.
{"formula": "Cs2InTiI6", "space_group": "C2/m", "property": "effective masses", "method": {"name": "r²SCAN+U+rVV10 without spin–orbit coupling or phonons, as the bare bands' conductivity masses, averaged over each edge's carriers at 300 K", "program": "The DFT code and BoltzTraP2 26.3.1", "known_error": "We have no test on magnets, whose masses depend strongly on the functional and the U."}, "notes": ["A carrier's mass is the harmonic mean over directions.", "The distance to the next band is the least at one k-point, among the states within 0.1 eV of the edge.", "The masses are averaged over magnetic domains.", "Spin–orbit coupling on its heavy atoms can change the masses markedly.", "The moments are held in their order, which a real crystal may have lost at 300 K. Another order, even of nearly the same energy, can halve or double a heavy mass.", "These masses can depend strongly on the U, and with the same U two codes differed by a quarter in one of our tests. Real carriers in such a crystal may hop as small polarons, which are left out.", "The remaining notes are on the crystal's structure and ground state.", "The crystal's structure is within 0.1 Å of space group I4/m.", "In our tests on five chlorides and bromides, the gap in r²SCAN with a U was up to 1.5 eV too narrow.", "r²SCAN+U+rVV10 can choose the wrong magnetic order, or give one to a crystal that really has none.", "A U can give moments to a compound with one d electron that really has none, as it does the metal SrVO₃, and VO₂, whose ions really pair.", "With a U, an order of the d orbitals can distort a crystal far more than it really does."], "structure": {"cell": {"a": 11.883, "b": 12.339, "c": 8.4, "beta": 134.82}, "sites": [["Cs", "4g", 0, 0.2501, 0], ["In", "2c", 0, 0, 0.5], ["Ti", "2d", 0, 0.5, 0.5], ["I", "4h", 0, 0.2671, 0.5], ["I", "4i", 0.219, 0, 0.4014], ["I", "4i", 0.3162, 0, 0.0356]], "relaxed_in": "r²SCAN+U+rVV10 (U = 1.4 eV on Ti)", "starting_structure": "a calculated one from the Open Quantum Materials Database"}, "values": {"electron_mass_mₑ": 2.9, "electron_masses_by_direction_mₑ": {"at 9° from c": 1.2, "along b": 9.0, "at 9° from the normal to the bc plane": 12}, "electron_density_of_states_mass_mₑ": 3.8, "effective_density_of_conduction_states_at_300_K_per_cm3": 1.8e+20, "distance_to_the_next_conduction_band_of_its_spin_eV": 0.16, "hole_mass_mₑ": 0.67, "hole_masses_by_direction_mₑ": {"at 3° from the normal to the bc plane": 0.57, "along b": 0.64, "at 3° from c": 0.87}, "hole_density_of_states_mass_mₑ": 1.4, "effective_density_of_valence_states_at_300_K_per_cm3": 4.3e+19, "distance_to_the_next_valence_band_of_its_spin_eV": 0.13}, "ground_state": {"method": "r²SCAN+U+rVV10", "program": "dft", "energy_above_hull_meV_per_atom": 38, "magnetic_order": "antiferromagnetic"}, "notes_on_the_results": {"notes": ["The magnetic cell is twice as large as the crystal's primitive cell. That folds the bands, so the next band can be the same one, brought from another wavevector.", "The remaining notes are on the crystal's structure and ground state.", "The crystal's relaxation began in space group Fm-3m with 10 atoms in the primitive cell, and didn't keep that symmetry."]}, "run_times": {"this_property": ["r²SCAN+U+rVV10 single point with band energies, 6 runs (20 atoms, 60 k-points, spin-polarised): from 75 s (bands at 14 k-points) to 6.8 min (bands at 320 k-points) on 16 vCPUs, summing to 25 min.", "BoltzTraP2, band interpolation and Boltzmann transport (20 atoms, 8 bands, 563 irreducible k-points): 21 s on 4 vCPUs (Intel Xeon).", "Together these used 6.7 vCPU-hours."]}}